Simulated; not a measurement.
{"formula": "LuScO3", "space_group": "P6_3/mmc", "property": "Seebeck coefficient against doping and temperature", "of": {"carriers": "electrons"}, "method": {"name": "Boltzmann equation at a constant relaxation time, on r²SCAN's bands with spin–orbit coupling", "program": "The DFT code and BoltzTraP2 26.3.1", "known_error": "In our only tests with gaps over 1 eV in r²SCAN, on three oxides and TiCoSb, whose gaps reach 2.2 eV, it fell short of all 14 measured coefficients, typically by a third. Our checks add no k-points between the lines that a note describes, so a value can occasionally be off by several times what they show, above all where many bands cross near an edge, as in a supercell."}, "notes": ["Each mass is that of one parabolic band with as many electrons and the same conductivity or Seebeck coefficient.", "While one sign of carrier conducts, the coefficient depends on how the relaxation time changes with energy, and not on its length. The second set of values has scattering in proportion to the density of states, which in doped crystals missed measurements by more, nearly always falling short, and sometimes had the wrong sign.", "The highest power factor is sought among the dopings of 10¹⁷ to 10²¹ per cm³ that give the coefficient the carriers' own sign, and leave the Fermi level within 0.5 eV of the gap.", "Doping only moves the Fermi level in the static crystal's bands, which is crude at 10²¹ per cm³. Phonon drag and polarons are left out, and whether the crystal can be so doped or so heated isn't calculated.", "The remaining notes are on the crystal's structure and ground state.", "The gap in r²SCAN is typically 20 to 30% too narrow, by our tests."], "caution": "Some of these results are doubtful; see the notes after them.", "structure": {"cell": {"a": 3.508, "c": 12.288}, "sites": [["Lu", "2a", 0, 0, 0], ["Sc", "2c", "1/3", "2/3", 0.25], ["O", "2b", 0, 0, 0.25], ["O", "4f", "1/3", "2/3", 0.0816]], "relaxed_in": "r²SCAN", "starting_structure": "a calculated one from the Alexandria database"}, "values": {"net_doping_per_cm3": [1e+18, 1e+19, 1e+20, 1e+21], "seebeck_coefficient_microvolt_per_K": {"300 K": [-629, -430, -233, -58], "600 K": [-691, -492, -294, -103], "900 K": [-726, -528, -329, -134]}, "seebeck_coefficient_with_scattering_by_density_of_states_microvolt_per_K": {"300 K": [-617, -419, -225, -56], "600 K": [-684, -486, -289, -99], "900 K": [-720, -521, -323, -128]}, "seebeck_coefficient_by_axis_microvolt_per_K": {"a": {"300 K": [-629, -430, -233, -58], "600 K": [-691, -492, -294, -103], "900 K": [-726, -528, -329, -134]}, "c": {"300 K": [null, null, null, null], "600 K": [null, null, null, null], "900 K": [null, null, null, null]}}, "conductivity_over_relaxation_time_1e18_per_ohm_m_s": {"300 K": [0.031, 0.31, 3.1, 31], "600 K": [0.031, 0.31, 3.1, 31], "900 K": [0.031, 0.31, 3.1, 30]}, "conductivity_over_relaxation_time_by_axis_1e18_per_ohm_m_s": {"a": {"300 K": [0.047, 0.47, 4.7, 46], "600 K": [0.047, 0.47, 4.7, 46], "900 K": [0.046, 0.46, 4.6, 45]}, "c": {"300 K": [null, null, null, null], "600 K": [null, null, null, null], "900 K": [null, null, null, null]}}, "fermi_level_above_the_conduction_band_bottom_eV": {"300 K": [-0.13, -0.07, 0.0, 0.13], "600 K": [-0.31, -0.19, -0.06, 0.12], "900 K": [-0.49, -0.31, -0.13, 0.11]}, "conductivity_mass_in_electron_masses": {"300 K": [0.9, 0.9, 0.9, 0.91], "600 K": [0.91, 0.91, 0.91, 0.92], "900 K": [0.92, 0.92, 0.92, 0.94]}, "seebeck_mass_in_electron_masses": {"300 K": [2.9, 2.8, 2.7, 2.0], "600 K": [2.3, 2.3, 2.3, 1.9], "900 K": [2.0, 2.0, 2.0, 1.7]}, "highest_power_factor_over_relaxation_time_1e10_W_per_m_K2_s": {"300 K": 19, "600 K": 38, "900 K": 57}, "doping_at_that_power_factor_per_cm3": {"300 K": 2e+20, "600 K": 4e+20, "900 K": 7e+20}, "seebeck_coefficient_at_that_power_factor_microvolt_per_K": {"300 K": -166, "600 K": -167, "900 K": -169}, "gap_of_these_bands_eV": 3.36}, "ground_state": {"method": "r²SCAN", "program": "dft", "energy_above_hull_meV_per_atom": 59, "magnetic_order": "none"}, "notes_on_the_results": {"notes": ["The bands have a gap of 3.36 eV, against a gap of 3.46 eV without spin–orbit coupling.", "The sums count the calculated bands' states within 1.2 eV of the band edges, with BoltzTraP2's limit on the Fermi function's argument (fd._FD_XMAX) set to 60. For the second set, our script finds the mean squared velocity at each energy in bins of 0.005 meV, on up to eight randomly shifted k-meshes.", "BoltzTraP2 interpolated the bands from 196 k-points that symmetry leaves distinct, and misses further points near the edges by about 1 meV. The crystal's lattice planes lie up to 12.3 Å apart, so each k-point near a band edge was put on a line of 12 across the zone, at right angles to those planes. As a check, the sums were repeated with lines of half as many, and with a Fourier series that is smoother from one line to the next, each time with other random shifts. That changes the given tables of Seebeck coefficients and conductivities by 5% or less, with a coefficient's size taken as at least 86 μV/K and at most 500. Any that it changes by over 5%, or doesn't give, is null, as is an axis's coefficient wherever its conductivity is. So is any mass or power factor that rests on one, or itself changes by over 10%, or whose best doping isn't settled.", "The values without an axis are for grains of all orientations side by side. It can conduct under 5% as well along c as it does at best, so the coefficient there is of little use.", "The remaining notes are on the crystal's structure and ground state.", "Another structure of this formula, one from the Materials Project in space group Pnma, lies 16 meV per atom below the crystal."]}, "run_times": {"this_property": ["r²SCAN+SOC single point with band energies, 2 runs (10 atoms, 98 k-points): 7 s (bands at 70 k-points) and 11 s (bands at 32 k-points) on 16 vCPUs (AMD EPYC).", "r²SCAN+SOC single point with band energies (10 atoms, 98 k-points, bands at 7 k-points): 10 s on 4 vCPUs (Intel Xeon).", "r²SCAN+SOC single point with band energies (10 atoms, 98 k-points, bands at 129 k-points): 2.0 min on 4 vCPUs (Intel Xeon).", "BoltzTraP2, band interpolation and Boltzmann transport, 3 runs (10 atoms, 11 bands): from 16 s (196 irreducible k-points) to 22 s (124 irreducible k-points) on 4 vCPUs (AMD EPYC), summing to 57 s.", "Together these used 17 vCPU-minutes."]}}